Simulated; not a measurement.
{"film": "amorphous Ga–Zn oxide (Ga:Zn = 1:5)", "defect": "one added Cl", "method": "Plane-wave PAW DFT in our DFT code, at the one k-point (¼, ¼, ¼) and at the film's own fixed lattice. r²SCAN found the structures, with the middle of a smooth cutoff at 330 eV in the searches and then at 540 eV. HSE06, DD-PBE0 and HISS are single points at those structures, at 510 eV. DD-PBE0 has 1/ε∞ = 0.288 of exact exchange, by the film's calculated ε∞, and HISS is a double range-separated hybrid. An even number of electrons was relaxed without spin, and then tested for a lower magnetic state in r²SCAN, but not in the hybrids. \"HSE06, relaxed\" is no single point, but has each structure converged again in HSE06. At each charge DFT relaxed starting structures about the site. Where a first round of those gave a form of the wanted sort, with an even number of electrons, a learned potential proposed more. The lowest form of that sort was taken, which needn't be the lowest in the cell. Where hops were searched, it then settled, step by step, into any lower minimum that it reaches with its charge kept, either over less than 0.2 eV or, if that minimum is no hop away, by a way no higher than its lowest hop. The film wasn't annealed about it. Only the ion Cl⁻ was searched, between the film's atoms or in the place of an O that it pushes out. The first starts lay within about 3.5 Å of the chosen O, and were followed wherever they relaxed to. A hop moves the defect by over 1.5 Å, or changes which anions are bonded to each other. It keeps its charge all the way, and in r²SCAN has a barrier back of at least 0.15 eV. Ways on which the charge leaves for a band weren't aimed at, and don't count. A move of under 2.5 Å counts only if the ion both loses a metal and gains one. Changing places with an O was hardly searched. A hop may only cross the void that it's in, and leaving that can take several times as much, so the lowest doesn't show how mobile it is. A hop's barrier is r²SCAN's highest saddle over the start, with no zero-point energy or correction for images. Where it has several, those within 0.1 eV of that one were tested too, and some lower ones, as where its prefactor is large. Its rate adds the waiting time over any of them that lengthens the wait by a quarter or more in some method. An untested one may still be the slowest. A rate is along that one way, and counts no time in any minimum but the start. A hop's end may fall further. A single hop may be undone, so these aren't the activation energies of diffusion. Rates are from harmonic transition-state theory with quantum modes and no thermal expansion, times Skodje and Truhlar's tunnelling factor for a parabolic barrier. A prefactor is one saddle's rate divided by exp(−barrier/kT), so it includes the zero-point energy, which the barrier leaves out. Every method's rate has r²SCAN's prefactor, in which any other mode within 15 cm⁻¹ of zero counts as 15. A hop is a site's lowest of its sort in r²SCAN, even where the defect would sooner ionise. A site has no value where none of that sort was converged, and may have none where its search suggests a lower one, so those that have one needn't be typical. Nor has it one in a method in which the hop is shallow, with a filled level at its start or a counted saddle over the conduction edge or within 0.3 eV of it. Of a site's hops that end with the same sort of bonds among anions, only the lowest counts, and none does where a lower way was left unjoined. Two sites that lead to one form and hop count once. Each quantity is over the sites that have it in all the methods shown, if there are at least four, and a method that lacks over a fifth of its sites isn't shown. Any groups are by the metals about the defect's anion at the start.", "film's_making": "The film is modelled by 7 cubic, periodic and stoichiometric cells of 150 atoms, with no surface and no hydrogen of their own. A learned potential cooled each from a melt, at 30 K/ps from 1,900 to 700 K, at no pressure. Most compositions were cooled more slowly, but those like this one then tend to crystallise. 1 more of this film's cells was dropped for beginning to crystallise. r²SCAN relaxed the cells to zero pressure, though a cube keeps a shear stress of about 1 GPa, and aged them: it put a vacancy (neutral, and +2) or a proton at each O, or a hydride beside each metal atom, relaxed, undid that and relaxed again, and kept any form that was over 0.04 eV lower with no O–O or metal–metal bond. A wider search can still find lower ones. A sputtered or ALD film isn't made so, and its structure may differ.", "known_errors": {"hops": "At 14 sites of seven such defects in two compositions, r²SCAN's search was repeated with about twice the starts and paths. Two, of F and Cl in an O's place, found lower starts and hadn't ended. Of the others' 14 lowest barriers, eight stayed within 0.05 eV, and six fell, by 3 to 23%, so a lower hop is often missed. Converged again in cells four times as large, in r²SCAN at the lower cutoff, 13 barriers moved by 0.06 eV (root mean square; 4% of their mean), and one of them by about 20%. Another, which moves 26 atoms, didn't converge there. At the same structures, 94 r²SCAN barriers, none of them O₂'s, differed in VASP by 0.05 eV (root mean square; 4% of their mean), and the oxide ion's by 9%. Against the RPA at the same structures, 131 barriers of F, Cl, N₂ and the oxide ion differed by 8% in r²SCAN, 4% in HSE06, 5% in DD-PBE0 and 14% in HISS (root mean squares, over their mean of 1.3 eV). These defects' prefactors weren't tested, and nor was the harmonic approximation."}, "lab_check": {"hops": "We know of no measured barrier or rate that is surely this defect's, so these values are unchecked."}, "density_g/cm³": 5.27, "sites": "7 in 7 cells, each an O that was chosen at random, apart from its cell's others", "of_which_are_in_a_lower_form_of_their_cell,_to_which_the_defect_led,_and_needn't_be_typical": 1, "sites_at_which_a_hop_was_found,_by_charge": {"−1": 7}, "the barrier of the lowest hop found at charge −1 (Cl moves to another place), in eV": {"sites": 7, "mean": {"r²SCAN": 1.27, "HSE06": 1.31, "DD-PBE0": 1.32, "HISS": 1.37, "HSE06, relaxed": 1.31}, "standard_deviation": {"r²SCAN": 0.62, "HSE06": 0.61, "DD-PBE0": 0.6, "HISS": 0.61, "HSE06, relaxed": 0.61}, "least": {"r²SCAN": 0.56, "HSE06": 0.68, "DD-PBE0": 0.72, "HISS": 0.61, "HSE06, relaxed": 0.69}, "most": {"r²SCAN": 2.01, "HSE06": 2.06, "DD-PBE0": 2.08, "HISS": 2.13, "HSE06, relaxed": 2.06}, "HSE06's_mean_by_the_metals": {"Zn2": "1.95 at 3 sites", "Zn3": "0.82 at 3 sites"}}, "log10 of the rate per second of the lowest hop found at charge −1 (Cl moves to another place), at 100 °C": {"sites": 7, "mean": {"r²SCAN": -4.7, "HSE06": -5.2, "DD-PBE0": -5.4, "HISS": -6.2, "HSE06, relaxed": -5.2}, "standard_deviation": {"r²SCAN": 8.8, "HSE06": 8.6, "DD-PBE0": 8.4, "HISS": 8.2, "HSE06, relaxed": 8.6}}, "log10 of the rate per second of the lowest hop found at charge −1 (Cl moves to another place), at 250 °C": {"sites": 7, "mean": {"r²SCAN": 0.2, "HSE06": -0.2, "DD-PBE0": -0.3, "HISS": -0.8, "HSE06, relaxed": -0.2}, "standard_deviation": {"r²SCAN": 6.4, "HSE06": 6.2, "DD-PBE0": 6.1, "HISS": 5.9, "HSE06, relaxed": 6.2}}, "log10 of the rate per second of the lowest hop found at charge −1 (Cl moves to another place), at 400 °C": {"sites": 7, "mean": {"r²SCAN": 2.9, "HSE06": 2.6, "DD-PBE0": 2.6, "HISS": 2.1, "HSE06, relaxed": 2.6}, "standard_deviation": {"r²SCAN": 5.0, "HSE06": 4.9, "DD-PBE0": 4.8, "HISS": 4.6, "HSE06, relaxed": 4.9}}}